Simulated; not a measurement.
{"title": "SiCl₂(g) + H* → SiHCl₂*, at a surface Ge atom next to Ge on H-covered Si(001)-2×1", "sort": "insertion in a surface bond", "process": "epitaxy on Si from the vapour, or its doping, pretreatment or contamination", "equation": "SiCl₂(g) + H* → SiHCl₂*", "surface": "H-covered Si(001)-2×1: rows of dimers, eight to a cell. Each dangling bond bears H. The site is the two atoms of one dimer (Ge and Ge), which each bear H. The step takes place at the first of those two atoms. In the equation, * marks a group on the surface.", "molecules": ["dichlorosilylene"], "series": [{"series": "insertion in a surface bond, as the reaction changes (crystal: Si; face: (001)-2×1; cover of the other sites: H; at a surface Ge atom next to Ge)", "what_changes": "the reaction", "here": "SiCl₂(g) + H* → SiHCl₂*"}, {"series": "insertion in a surface bond, as the site's atoms change (reaction: SiCl₂(g) + H* → SiHCl₂*; crystal: Si; face: (001)-2×1; cover of the other sites: H)", "what_changes": "the site's atoms", "here": "at a surface Ge atom next to Ge"}], "method": {"slab": "The slab has 7 atomic layers, and was built at the bulk's r²SCAN+rVV10 lattice constants. Its lowest two layers are held, as is the underside's ending of H. The top's reconstruction and cover were chosen, and weren't tested against others. For this record DFT relaxed all but the 64 held atoms of the slab's 160 (Ge₂Si₁₁₀H₄₈), in a periodic cell of 15.37 by 15.37 Å at 90° (2.36 nm²) that is 25 Å high.", "dft": "Plane-wave PAW DFT in our DFT code, with a cutoff of 510 eV (around which the plane waves fade out), the single k-point (0.25, 0.25), Gaussian smearing of 0.02 eV and a dipole correction. Each gas is one molecule in a box, at the same cutoff. Structures were converged on r²SCAN+rVV10's own forces, to 0.03 eV/Å unless a doubt says otherwise, by our optimiser, in which a learned potential only chooses the next point. Each energy is then a single point with a search for lower electronic states, magnetic ones included. The values in HSE06-D3(BJ), rev-vdW-DF2, RPBE and ωB97M-V are such single points on r²SCAN+rVV10's structures, and not those methods' own minima or saddles. RPBE has no dispersion term, so can put a state that dispersion binds, as it does a large adsorbed molecule, far too high.", "search": "Paths were searched with the potential PET-MAD (PET-MAD-S 1.6, learned from r²SCAN without spin), with D3(BJ) added. From 1 choice of reacting atoms it relaxed 105 poses with the bonds half made, tried to climb from 14 of them to saddles, and drove the bonds from 10 other starts, and found 20 paths, repeats included. 4 of the lowest paths were then tried in DFT. The record gives one that runs downhill from the gas if there is one, and otherwise the lowest, preferring those without side reactions. Each saddle has a negative curvature in DFT, and was followed down on both sides. A lower path, or another reaction altogether, may exist. Any barrier between the gas and the path's start wasn't searched for in DFT.", "zero_point_terms": "They are harmonic, from the vibrations of 9 atoms at and around the reacting bonds, with all the others held. Each is for r²SCAN+rVV10's own states, and needn't suit a method whose value is between others.", "warnings": "The optimiser's points go through the program's interface for dynamics, which can warn of a trajectory's energy whenever the search jumps to an unrelated structure. A real change of electronic state at a given structure shows against its single point, and is then listed as a doubt."}, "known_errors": ["This sort of step hasn't been checked against measurements. Where 17 of our saddles' energies from the gas were set against experiments, mostly for small molecules on silicon and metals, r²SCAN+rVV10 was off by 0.38 eV on average (70% of their mean size), and too low in 16. On the same structures the error was 0.30 eV (55%) in rev-vdW-DF2, 0.28 eV (51%) in RPBE.", "In 94 random steps of this kind, a second search with two to four times the tries found a path more than 0.1 eV lower, or one with no barrier, in 6, where barriers averaged 1.0 eV. Six slower ones hadn't ended, and neither search can find a mechanism that wasn't among its routes.", "On our structures, mostly of non-metals, VASP's single points repeated 133 of r²SCAN+rVV10's barriers to 0.008 eV on average (1% of their mean size), and 159 reaction energies to 0.012 eV (1%). A finer k-mesh moved such values by under 0.01 eV on average (under 1%), and by 0.17 eV at most.", "Energies are electronic ones, extrapolated to no smearing, with no zero-point, thermal or entropy terms and no spin–orbit coupling. They hold for this slab and coverage, and the slab's size wasn't varied for this case."], "reacting_bonds": {"site_and_mechanism": "the Si atom enters the Ge–H bond", "bonds_to_form": ["Si161–Ge11", "Si161–H159"], "bonds_to_break": ["Ge11–H159"]}, "outcome": "One saddle was found on the path.", "values": [{"quantity": "barrier", "definition": "The energy of the saddle less that of the adsorbed complex. The path itself starts 0.03 eV above the latter, and no barrier between those two was calculated.", "eV": {"r²SCAN+rVV10": 0.58, "HSE06-D3(BJ)": 0.59, "rev-vdW-DF2": 0.64, "RPBE": 0.54, "ωB97M-V": 0.78}, "agreement": "The slab's 4 methods with dispersion span 0.20 eV, or 34% of r²SCAN+rVV10's value.", "zero_point_term_to_add_eV": {"r²SCAN+rVV10": -0.02}}, {"quantity": "saddle's energy from the gas", "definition": "The energy of the saddle less that of the reactants apart. It's negative where the saddle lies below the gas's level.", "eV": {"r²SCAN+rVV10": -0.05, "HSE06-D3(BJ)": -0.18, "rev-vdW-DF2": 0.06, "RPBE": 0.75, "ωB97M-V": 0.29}, "agreement": "The slab's 4 methods with dispersion disagree on the sign, and span 0.47 eV. RPBE, without dispersion, has the opposite sign to r²SCAN+rVV10.", "zero_point_term_to_add_eV": {"r²SCAN+rVV10": 0.0}}, {"quantity": "reverse barrier", "definition": "The energy of the saddle less that of the path's end.", "eV": {"r²SCAN+rVV10": 2.12, "HSE06-D3(BJ)": 2.13, "rev-vdW-DF2": 1.94, "RPBE": 1.97, "ωB97M-V": 2.27}, "agreement": "The slab's 4 methods with dispersion span 0.33 eV, or 16% of r²SCAN+rVV10's value.", "zero_point_term_to_add_eV": {"r²SCAN+rVV10": -0.08}}, {"quantity": "largest rise", "definition": "Each method's own largest rise from one state to a later one, between the reactants and the products, among the states that it calculated. In r²SCAN+rVV10 it's from the adsorbed complex to the saddle.", "eV": {"r²SCAN+rVV10": 0.58, "HSE06-D3(BJ)": 0.59, "rev-vdW-DF2": 0.64, "RPBE": 0.75, "ωB97M-V": 0.78}, "agreement": "The slab's 4 methods with dispersion span 0.20 eV, or 34% of r²SCAN+rVV10's value.", "zero_point_term_to_add_eV": {"r²SCAN+rVV10": -0.02}}, {"quantity": "adsorption energy", "definition": "The energy of the adsorbed complex less that of the reactants apart. It's negative where the gas binds, before it reacts. Only places near the reacting sites were searched.", "eV": {"r²SCAN+rVV10": -0.63, "HSE06-D3(BJ)": -0.77, "rev-vdW-DF2": -0.58, "RPBE": 0.21, "ωB97M-V": -0.5}, "agreement": "The slab's 4 methods with dispersion agree on the sign, and span 0.27 eV, or 43% of r²SCAN+rVV10's value. RPBE, without dispersion, has the opposite sign to r²SCAN+rVV10.", "zero_point_term_to_add_eV": {"r²SCAN+rVV10": 0.02}}, {"quantity": "reaction energy", "definition": "The energy of the path's end less that of the reactants apart. It's negative where the step releases energy. The product is the minimum in which this path ends, and may not be the lowest.", "eV": {"r²SCAN+rVV10": -2.17, "HSE06-D3(BJ)": -2.31, "rev-vdW-DF2": -1.88, "RPBE": -1.22, "ωB97M-V": -1.99}, "agreement": "The slab's 4 methods with dispersion agree on the sign, and span 0.43 eV, or 20% of r²SCAN+rVV10's value. RPBE, without dispersion, has the same sign as r²SCAN+rVV10.", "zero_point_term_to_add_eV": {"r²SCAN+rVV10": 0.08}}], "rate_constants": {"about": "log₁₀ of rates in s⁻¹ over one saddle at one site, by harmonic transition-state theory. Each takes its method's energies, and r²SCAN+rVV10's quantum vibrations of the atoms that the zero-point terms cover, with those under 50 cm⁻¹ raised to that. The spread is that of the methods with dispersion. It isn't the whole error, since tunnelling, other paths, anharmonic motion and the other atoms' entropy are left out. None is given where a barrier is too low for the theory, or from a molecule that the method binds by under 3kT. They haven't been checked against measurements, and aren't rates of growth or etching.", "tables": [{"of": "From the gas over the saddle. It's for a free site and an ideal gas at 1 Torr, and holds while adsorbed molecules mostly desorb again. None is given where they would mostly fill the site.", "rates": [{"celsius": 400, "log10_per_second": {"r²SCAN+rVV10": 1.4, "HSE06-D3(BJ)": 2.4, "rev-vdW-DF2": 0.5, "RPBE": -4.6, "ωB97M-V": -1.1}, "spread_in_decades": 3.5}, {"celsius": 600, "log10_per_second": {"r²SCAN+rVV10": 1.5, "HSE06-D3(BJ)": 2.3, "rev-vdW-DF2": 0.8, "RPBE": -3.1, "ωB97M-V": -0.4}, "spread_in_decades": 2.7}, {"celsius": 800, "log10_per_second": {"r²SCAN+rVV10": 1.6, "HSE06-D3(BJ)": 2.2, "rev-vdW-DF2": 1.1, "RPBE": -2.2, "ωB97M-V": 0.0}, "spread_in_decades": 2.2}, {"celsius": 1000, "log10_per_second": {"r²SCAN+rVV10": 1.7, "HSE06-D3(BJ)": 2.2, "rev-vdW-DF2": 1.3, "RPBE": -1.5, "ωB97M-V": 0.4}, "spread_in_decades": 1.8}]}, {"of": "From the adsorbed complex over the saddle. The molecule can desorb instead, so this doesn't rank gases by how readily they react.", "rates": [{"celsius": 400, "log10_per_second": {"r²SCAN+rVV10": 8.4, "HSE06-D3(BJ)": 8.4, "rev-vdW-DF2": 8.0, "RPBE": null, "ωB97M-V": 6.9}, "spread_in_decades": 1.5}, {"celsius": 600, "log10_per_second": {"r²SCAN+rVV10": 9.4, "HSE06-D3(BJ)": 9.4, "rev-vdW-DF2": 9.1, "RPBE": null, "ωB97M-V": 8.3}, "spread_in_decades": 1.1}, {"celsius": 800, "log10_per_second": {"r²SCAN+rVV10": 10.1, "HSE06-D3(BJ)": 10.0, "rev-vdW-DF2": 9.8, "RPBE": null, "ωB97M-V": 9.1}, "spread_in_decades": 1.0}, {"celsius": 1000, "log10_per_second": {"r²SCAN+rVV10": 10.5, "HSE06-D3(BJ)": 10.5, "rev-vdW-DF2": 10.3, "RPBE": null, "ωB97M-V": 9.7}, "spread_in_decades": 0.8}]}, {"of": "Backwards from the path's end over the saddle.", "rates": [{"celsius": 400, "log10_per_second": {"r²SCAN+rVV10": -2.2, "HSE06-D3(BJ)": -2.2, "rev-vdW-DF2": -0.8, "RPBE": -1.0, "ωB97M-V": -3.3}, "spread_in_decades": 2.5}, {"celsius": 600, "log10_per_second": {"r²SCAN+rVV10": 1.4, "HSE06-D3(BJ)": 1.4, "rev-vdW-DF2": 2.4, "RPBE": 2.3, "ωB97M-V": 0.5}, "spread_in_decades": 1.9}, {"celsius": 800, "log10_per_second": {"r²SCAN+rVV10": 3.6, "HSE06-D3(BJ)": 3.6, "rev-vdW-DF2": 4.5, "RPBE": 4.4, "ωB97M-V": 2.9}, "spread_in_decades": 1.6}, {"celsius": 1000, "log10_per_second": {"r²SCAN+rVV10": 5.2, "HSE06-D3(BJ)": 5.1, "rev-vdW-DF2": 5.9, "RPBE": 5.8, "ωB97M-V": 4.6}, "spread_in_decades": 1.3}]}]}, "states": {"about": "All of these are r²SCAN+rVV10's, unless a key names another method. An atom's number is its place in the cell, and a bonded neighbour is any atom within about 1.3 times the sum of the covalent radii, which at a saddle can be a mere contact. Energies count from the surface before the step, with any arriving gas far away. An imaginary wavenumber is from DFT's curvature along a direction that the optimiser's model gave, so its size is a lower limit. Stiff vibrations are the harmonic ones above 1300 cm⁻¹, of the atoms around the reacting bonds alone. Bader's charges are left out where their basins were doubtful, and on a slab with covalent bonds between like atoms, where their signs can mislead. Löwdin's are on another scale, and are too positive by the electrons that their orbitals miss, as their mean shows. A slab's gap and edges are those of the whole thin slab at its k-points, surface states and underside included, so they aren't the material's own. Those points omit Γ, so they can overstate even the slab's gap, and serve only to compare states. Where a molecule has no bound empty level, its LUMO is a state of its box. The dipole is the whole cell's, and is positive where its positive end is on top.", "in_order": [{"state": "the surface before the step", "is": "a minimum", "lengths_Å": {"Ge11–H159": 1.54}, "stiff_vibrations_per_cm": [2061, 2067], "bonded_neighbours_Å": {"Ge11": "H159 1.54, Si23 2.39, Si27 2.39, Ge12 2.49", "H159": "Ge11 1.54"}, "loewdin_charges_e": {"Ge11": 0.05, "H159": -0.01, "mean of all atoms": 0.04}, "gap_eV": {"r²SCAN+rVV10": 1.99, "HSE06-D3(BJ)": 2.44}, "band_edges_from_the_vacuum_eV": {"r²SCAN+rVV10": {"highest_filled": -5.37, "lowest_empty": -3.38}, "HSE06-D3(BJ)": {"highest_filled": -5.62, "lowest_empty": -3.17}}, "dipole_e_Å": 0.21}, {"state": "the arriving gas", "is": "a molecule of SiCl₂", "bonded_neighbours_Å": {"Si161": "Cl162 2.08, Cl163 2.08"}, "loewdin_charges_e": {"Si161": 0.6, "mean of all atoms": 0.06}, "homo_lumo_gap_eV": {"r²SCAN+rVV10": 3.3, "HSE06-D3(BJ)": 4.12}}, {"state": "the adsorbed complex", "is": "a minimum off the path, the lowest that was found with the gas whole, which may lie at another site", "energy_eV": -0.63, "lengths_Å": {"Si161–H159": 1.76, "Si161–Ge11": 3.29}, "stiff_vibrations_per_cm": [1574, 2071], "bonded_neighbours_Å": {"Ge11": "H159 1.64, Si27 2.39, Si23 2.39, Ge12 2.48", "H159": "Ge11 1.64, Si161 1.76", "Si161": "H159 1.76, Cl163 2.12, Cl162 2.13"}, "loewdin_charges_e": {"Ge11": 0.15, "H159": -0.08, "Si161": 0.53, "mean of all atoms": 0.04}, "gap_eV": {"r²SCAN+rVV10": 1.95, "HSE06-D3(BJ)": 2.42}, "dipole_e_Å": 0.01}, {"state": "the path's start", "is": "a minimum", "energy_eV": -0.6, "lengths_Å": {"Si161–Ge11": 2.97, "Si161–H159": 2.26, "Ge11–H159": 1.56}, "other_bonds_since_the_reactants": "Si10–Si161 formed"}, {"state": "the saddle", "is": "a saddle", "energy_eV": -0.05, "lengths_Å": {"Si161–Ge11": 2.44, "Si161–H159": 1.64, "Ge11–H159": 1.98}, "angles_deg": {"H159–Ge11–Si161": 42, "Ge11–H159–Si161": 84}, "imaginary_wavenumber_per_cm": 421, "stiff_vibrations_per_cm": [1519, 2064], "bonded_neighbours_Å": {"Ge11": "Si23 2.38, Si27 2.38, Si161 2.44, Ge12 2.56", "H159": "Si161 1.64", "Si161": "H159 1.64, Cl163 2.08, Cl162 2.08, Ge11 2.44"}, "loewdin_charges_e": {"Ge11": 0.12, "H159": -0.02, "Si161": 0.5, "mean of all atoms": 0.04}, "gap_eV": {"r²SCAN+rVV10": 1.45, "HSE06-D3(BJ)": 1.91}, "dipole_e_Å": -0.13}, {"state": "the path's end", "is": "a minimum", "energy_eV": -2.17, "lengths_Å": {"Si161–Ge11": 2.38, "Si161–H159": 1.48, "Ge11–H159": 3.31}, "stiff_vibrations_per_cm": [2061, 2228], "bonded_neighbours_Å": {"Ge11": "Si161 2.38, Si27 2.39, Si23 2.39, Ge12 2.50", "H159": "Si161 1.48", "Si161": "H159 1.48, Cl162 2.06, Cl163 2.06, Ge11 2.38"}, "loewdin_charges_e": {"Ge11": -0.11, "H159": -0.07, "Si161": 0.82, "mean of all atoms": 0.04}, "gap_eV": {"r²SCAN+rVV10": 1.99, "HSE06-D3(BJ)": 2.44}, "dipole_e_Å": 0.15}]}, "structures": {"about": "Positions in Å of the reacting groups and the atoms that hold them, with the vacuum along +z. The slab is periodic in its plane, so two bonded atoms may be printed a cell apart. The minima and saddles are r²SCAN+rVV10's.", "the path's start": "Si10 3.09 7.69 14.95; Ge11 8.43 7.69 14.99; Ge12 10.93 7.69 15.01; Si23 7.80 5.73 13.77; Si27 7.80 9.65 13.77; H159 7.93 7.69 16.47; Si161 5.69 7.69 16.14; Cl162 5.69 9.33 17.46; Cl163 5.69 6.04 17.45", "the saddle": "Si10 3.12 7.69 15.01; Ge11 8.28 7.69 14.88; Ge12 10.83 7.69 15.05; Si23 7.78 5.68 13.71; Si27 7.78 9.70 13.71; H159 8.08 7.69 16.85; Si161 6.47 7.69 16.52; Cl162 6.06 9.38 17.66; Cl163 6.06 6.00 17.67", "the path's end": "Si10 3.10 7.69 15.00; Ge11 8.35 7.69 15.02; Ge12 10.85 7.69 15.03; Si23 7.79 5.73 13.76; Si27 7.79 9.65 13.76; H159 8.18 7.68 18.32; Si161 7.29 7.68 17.14; Cl162 6.08 9.35 17.31; Cl163 6.07 6.03 17.30"}, "run_times": ["relaxations with the learned potential PET-MAD and D3(BJ) (160 atoms): 35 s on 8 vCPUs (AMD EPYC).", "search for the step's paths with the learned potential PET-MAD and D3(BJ) (163 atoms): 2,126 s on 16 vCPUs (AMD EPYC).", "r²SCAN+rVV10 relaxation in our DFT code, with the learned potential PET-MAD choosing the steps, 4 runs (160 to 163 atoms): 53 to 67 s each on 16 vCPUs (AMD EPYC).", "r²SCAN+rVV10 single point in our DFT code, with a search for lower electronic states, 7 runs (160 to 163 atoms): 87 to 188 s each on 16 vCPUs (AMD EPYC, Intel Xeon).", "r²SCAN+rVV10 relaxation of a molecule in our DFT code, with the learned potential PET-MAD choosing the steps (3 atoms): 15 s on 8 vCPUs (AMD EPYC).", "r²SCAN+rVV10 single point of a molecule in our DFT code, with a search for lower electronic states (3 atoms): 24 s on 8 vCPUs (AMD EPYC).", "r²SCAN+rVV10 search for saddles and their ends in our DFT code, with the learned potential PET-MAD choosing the steps (163 atoms): 894 s on 16 vCPUs (AMD EPYC).", "rev-vdW-DF2 single point of a molecule in our DFT code, with a search for lower electronic states (3 atoms): 11 s on 8 vCPUs (AMD EPYC).", "RPBE single point of a molecule in our DFT code, with a search for lower electronic states (3 atoms): 6 s on 8 vCPUs (AMD EPYC).", "HSE06-D3(BJ) single point of a molecule in our DFT code, with a search for lower electronic states (3 atoms): 16 s on 8 vCPUs (AMD EPYC).", "ωB97M-V single point of a molecule in our DFT code, with a search for lower electronic states (3 atoms): 31 s on 8 vCPUs (AMD EPYC).", "rev-vdW-DF2 single point in our DFT code, with a search for lower electronic states (160 atoms): 69 s on 16 vCPUs (AMD EPYC).", "RPBE single point in our DFT code, with a search for lower electronic states (160 atoms): 40 s on 16 vCPUs (AMD EPYC).", "HSE06-D3(BJ) single point in our DFT code, with a search for lower electronic states (160 atoms): 26 s on one H200.", "ωB97M-V single point in our DFT code, with a search for lower electronic states (160 atoms): 59 s on one H200.", "rev-vdW-DF2 single points on 3 structures in our DFT code, with a search for lower electronic states (163 atoms): 229 s on 16 vCPUs (AMD EPYC).", "RPBE single points on 3 structures in our DFT code, with a search for lower electronic states (163 atoms): 283 s on 16 vCPUs (Intel Xeon).", "HSE06-D3(BJ) single points on 3 structures in our DFT code, with a search for lower electronic states (163 atoms): 71 s on one H200.", "ωB97M-V single points on 3 structures in our DFT code, with a search for lower electronic states (163 atoms): 186 s on one H200.", "r²SCAN+rVV10 force constants by finite differences in our DFT code, 4 runs (160 to 163 atoms): 331 to 1,183 s each on 16 vCPUs (AMD EPYC, Intel Xeon).", "r²SCAN+rVV10 force constants by finite differences in our DFT code (3 atoms): 42 s on 8 vCPUs (AMD EPYC)."]}